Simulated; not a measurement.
{"formula": "Rh2PdSi", "space_group": "P4/mmm", "property": "optical response and colour of a metal", "method": {"name": "r²SCAN", "program": "dft", "known_error": "In our tests on 21 metals, its reflectance near 633 nm missed the measured one by 4 percentage points in the median, but by 19 to 28 in copper, TiN and AuAl₂, and in an earlier test by 38 in VN."}, "notes": ["The spectrum is that of independent particles, without local fields or spin–orbit coupling. The free electrons' damping isn't calculated, but taken as 0.1 eV. The transitions between bands are smeared by 0.1 eV, and their lifetimes, which would smooth peaks and dips, are left out.", "A reflectance is a flat surface's at normal incidence, and the colour is that of its mirror reflection in daylight. They and ε are means over polarisations. The film is free-standing and has that mean ε, and the sunlight is AM1.5G. The sphere is far smaller than the wavelength, and a value for a range is a mean over photon energy.", "The lowest plasmon is taken as the first energy at which ε₁ rises through zero with an ε₂ under 2, or under 5 if that zero is sharp. The strongest peak of energy loss can lie far higher. Over 8 eV ε₁ often grazes zero, so the plasmon can be many eV wide, and another zero could have counted. Its energy hasn't been tested against measurement."], "structure": {"cell": {"a": 2.818, "c": 6.829}, "sites": [["Rh", "2g", 0, 0, 0.2942], ["Pd", "1c", 0.5, 0.5, 0], ["Si", "1d", 0.5, 0.5, 0.5]], "relaxed_in": "r²SCAN", "starting_structure": "a calculated one from the Alexandria database"}, "values": {"unscreened_plasma_energy_of_free_electrons_eV": 5.93, "least_unscreened_plasma_energy_over_polarisations_eV": 3.69, "polarisation_of_plasmon_and_onset": "across c", "lowest_plasmon_eV": 18.91, "interband_onset_eV": null, "reflectance_percent": {"450 nm": 56, "550 nm": 60, "633 nm": 64, "650 nm": 65}, "permittivity_at_633_nm": {"ε1": -9.5, "ε2": 20}, "interband_ε2": {"0.5 eV": 55, "0.75 eV": 40, "1 eV": 33, "1.25 eV": 31, "1.5 eV": 27, "2 eV": 19, "3 eV": 12, "5 eV": 6.6}, "plasmonic_quality_−ε1/ε2_at_633_nm": 0.48, "colour_CIELAB": {"L*": 82, "a*": 1, "b*": 4, "C*": 4}, "sunlight_absorbed_by_an_opaque_piece_percent": 34, "daylight_through_a_10_nm_film_percent": 24, "width_of_hyperbolic_range_eV": 0.0, "absorption_of_a_small_sphere_in_water_um2_per_um3": {"400 to 700 nm": 17, "700 to 1350 nm": 4.1}, "mean_interband_ε2_from_800_to_2500_nm": 36}, "ground_state": {"method": "r²SCAN", "program": "dft", "energy_above_hull_meV_per_atom": 79, "magnetic_order": "none"}, "notes_on_the_results": {"notes": ["The free electrons' plasma energy is 5.93 eV (6.8 across c and 3.7 along c). The plasmon is given for light polarised across c, where the crystal conducts best. That polarisation's ε₁ first rises through zero at 5.57 eV, but with an ε₂ of 4.4 that is too damped to count as a plasmon. With such a loss a zero counts only if its width is under a fifth of its energy, and this one's width is 2.35 eV. The lowest zero that is sharp, or has little loss, is the plasmon at 18.91 eV.", "For light polarised across c, the ε₂ of the transitions between bands is already over 1 at 0.3 eV, the lowest energy that is looked at, so no onset is given. A clear window, in which it stays under 1 just above the plasmon, is looked for only where the plasmon lies under 5 eV.", "At 633 nm, by axis, ε is −12 + 21i across c and −3.8 + 18i along c. Depending on the polarisation, it reflects 68% across c and 56% along c, a contrast of 11 points by the unrounded values.", "The absorption of a small sphere of it in water has no strong, clear peak between 0.5 and 5 eV, but rises to 67 μm² per μm³ by 5 eV. The sphere's plasmon needs ε₁ near −3.5 and a small ε₂.", "From 2.31 eV to 3.20 eV, ε₁ is negative for one polarisation and positive for another, and that is the widest of several such stretches. But to count as hyperbolic it has to be larger in size than ε₂ in both, and no such range is 0.05 eV wide. Within that stretch it comes nearest at 2.96 eV, where ε is −5.4 + 10i across c and 1.6 + 15i along c."]}, "run_times": {"this_property": ["r²SCAN single point with independent-particle optics (4 atoms, 1,152 k-points, 63 bands, k·p interpolation between the k-points): 40 s on 4 vCPUs (AMD EPYC)."]}}